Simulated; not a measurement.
{"formula": "Cd2GeO4", "space_group": "Pnma", "property": "an insulator's gap by self-consistent GW, the same whatever the starting functional", "method": {"name": "QSGW, starting from the crystal as relaxed in r²SCAN", "program": "VASP 6.6.1; our DFT code", "as_run": ["QSGW, by VASP on top of our DFT code's G₀W₀, on the structure that r²SCAN relaxed in our DFT code, without spin–orbit coupling or phonons. Starting from HSE06, the levels and orbitals are iterated in both G and the screening."], "by_quantity": ["band gap, least direct gap: QSGW"], "in_general": "Quasiparticle self-consistent GW iterates the levels and orbitals until they reproduce themselves, so it doesn't depend on the starting functional. Its screening lacks the attraction between electrons and holes and is too weak, so its gaps were 0.55 eV wider than measured ones on average over 154 crystals (Großmann and colleagues, 2025). Spin–orbit coupling and phonons, which both narrow gaps, are left out. Our DFT code calculates the first step and VASP the further cycles. Our own scripts extrapolate the first step in plane waves and k-points, add the cycles' change, corrected for their coarse mesh, and interpolate onto denser bands."}, "notes": ["QSGW, by VASP on top of our DFT code's G₀W₀, on the structure that r²SCAN relaxed in our DFT code, without spin–orbit coupling or phonons. Starting from HSE06, the levels and orbitals are iterated in both G and the screening."], "caution": "Some of these results are doubtful; see the notes after them.", "structure": {"cell": {"a": 11.179, "b": 6.597, "c": 5.22}, "sites": [["Cd", "4a", 0, 0, 0], ["Cd", "4c", 0.2197, 0.25, 0.4883], ["Ge", "4c", 0.4017, 0.25, 0.933], ["O", "4c", 0.0471, 0.25, 0.7105], ["O", "4c", 0.4038, 0.25, 0.2668], ["O", "8d", 0.1652, 0.539, 0.2801]], "relaxed_in": "r²SCAN", "starting_structure": "a measured one from the Crystallography Open Database"}, "values": {"band_gap_by_QSGW_in_eV": 4.71, "least_direct_gap_by_QSGW_in_eV": 4.71}, "notes_on_the_results": {"notes": ["Band gap by QSGW: 4.71 eV, direct, at Γ. Other k-points, in another valley or along a flat band, lie so near an edge in energy that whether the gap is direct is too close to tell. Taken at face value, the valence band is 0.01 eV lower at the zone-boundary point k = (0.5, 0, 0) than at Γ. Here k is in the reciprocal axes of the conventional cell.", "Between the two edge states HSE06 gives a gap of 2.81 eV, one step of GW from it gives 3.78 and QSGW gives 4.71."], "on_the_method": {"caveats": ["The numerical error is about ±0.13 eV, its largest part from the first step's extrapolations."], "uncertainty_of_the_calculation": {"band gap": "0.13 eV"}}}, "run_times": {"this_calculation": ["Our DFT code, G₀W₀@HSE06 quasiparticle energies with their ground state (28 atoms, 8 k-points, 1,030 bands, 100 eV screening cutoff): 36 s on 16 vCPUs (AMD EPYC).", "Our DFT code, G₀W₀@HSE06 quasiparticle energies with their ground state (28 atoms, 18 k-points, 1,030 bands, 100 eV screening cutoff): 34 s on 60 vCPUs (AMD EPYC).", "Our DFT code, G₀W₀@r²SCAN quasiparticle energies with their ground state, 2 runs (28 atoms, 2 k-points): 33 s (1,030 bands, 100 eV screening cutoff) and 87 s (1,096 bands, 105 eV screening cutoff) on 4 vCPUs (Intel Xeon).", "Our DFT code, G₀W₀@r²SCAN quasiparticle energies with their ground state (28 atoms, 2 k-points, 2,009 bands, 165 eV screening cutoff): 45 s on 16 vCPUs (Intel Xeon).", "Our DFT code, G₀W₀@r²SCAN quasiparticle energies with their ground state (28 atoms, 2 k-points, 3,821 bands, 260 eV screening cutoff): 45 s on 60 vCPUs (AMD EPYC).", "Our DFT code, r²SCAN single point with band energies, 2 runs (28 atoms, 24 k-points): 12 s (bands at 7 k-points) and 12 s (bands at 1 k-point) on 4 vCPUs (AMD EPYC)."]}}